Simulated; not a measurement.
{"formula": "NiCl2", "space_group": "R-3m", "property": "Bader charges", "method": {"name": "r²SCAN+U+rVV10 (U = 2.4 eV on Ni), with Bader's analysis of the density", "program": "our DFT code", "known_error": "In our tests on over 100 crystals, our DFT code's and VASP's mean charges of an element differed by 0.01 e in the median, and by about 0.3 e at most, in perchlorates, where our DFT code's match a calculation with all the electrons."}, "notes": ["A Bader charge is not an oxidation state: in a salt it's usually smaller, and in an alloy it also counts how the atoms share the space.", "Our own script averages the atoms' charges, and gives any maximum of the density on a bond between two like atoms of a non-metal or metalloid to those atoms.", "The remaining notes are on the crystal's structure and ground state.", "In our tests on five chlorides and bromides, the gap in r²SCAN with a U was up to 1.5 eV too narrow.", "r²SCAN+U+rVV10 can choose the wrong magnetic order, or give one to a crystal that really has none."], "values": {"mean_charges_e": {"Ni": 1.16, "Cl": -0.58}, "mean_basin_volumes_Å3": {"Ni": 9.9, "Cl": 24.9}}, "structure": {"cell": {"a": 3.467, "c": 17.229}, "sites": [["Ni", "3a", 0, 0, 0], ["Cl", "6c", 0, 0, 0.2562]], "relaxed_in": "r²SCAN+U+rVV10 (U = 2.4 eV on Ni)", "starting_structure": "a measured one from the Crystallography Open Database"}, "ground_state": {"method": "r²SCAN+U+rVV10", "program": "our DFT code", "energy_above_hull_meV_per_atom": 0, "magnetic_order": "antiferromagnetic"}, "run_times": {"this_property": ["Our DFT code, r²SCAN+U+rVV10 single point with Bader charges (6 atoms, 392 k-points, spin-polarised): 21 s on 4 vCPUs (AMD EPYC)."]}}